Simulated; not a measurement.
{"formula": "Y2CrZnAs2O2", "space_group": "P-4m2", "property": "band gap", "method": {"name": "HSE06, without phonons or spin–orbit coupling", "program": "dft", "known_error": "In our tests HSE06 and r²SCAN disagreed on which magnets are half-metals, as on Co₂MnSi and Co₂FeSi, and we have no test of one spin's gap against measurement."}, "notes": ["HSE06 exaggerates a metal's splitting of the spins, and can make a half-metal of one that really has no such gap, or no moments.", "The calculation keeps the crystal's symmetry, so it could miss a gap that needs orbitals or charges to order, or atoms to pair.", "The remaining notes are on the crystal's structure and ground state.", "r²SCAN can give a metal moments that are too large, or that the real one lacks, and can choose the wrong order."], "caution": "The crystal's structure or ground state is in some doubt; see the notes after the results.", "structure": {"cell": {"a": 3.936, "c": 8.897}, "sites": [["Y", "2g", 0, 0.5, 0.3785], ["Cr", "1a", 0, 0, 0], ["Zn", "1b", 0.5, 0.5, 0], ["As", "2g", 0, 0.5, 0.8193], ["O", "1c", 0.5, 0.5, 0.5], ["O", "1d", 0, 0, 0.5]], "relaxed_in": "r²SCAN", "starting_structure": "a calculated one from the Open Quantum Materials Database"}, "values": {"band_gap_eV": 0.0, "gap_of_one_spin_eV": 2.08}, "ground_state": {"method": "r²SCAN", "program": "dft", "energy_above_hull_meV_per_atom": 43, "band_gap_eV": 0.0, "magnetic_order": "ferromagnetic", "kind_of_order_is_decided_in_this_method": false}, "notes_on_the_results": {"notes": ["It is a half-metal in HSE06: the minority spin has a gap of 2.08 eV, with the Fermi level about 1.2 eV above the gap's lower edge.", "In r²SCAN it is a half-metal too.", "The remaining notes are on the crystal's structure and ground state.", "The magnetic order is undecided, since the lowest states are too close to rank with confidence."]}, "run_times": {"this_property": ["HSE06 single point with band energies, 2 runs (8 atoms, 147 k-points, bands at 6 k-points, spin-polarised): 36 to 46 s each on 16 vCPUs (AMD EPYC).", "PBEsol+U single point, 2 runs (8 atoms, 16 k-points, spin-polarised): 4 to 6 s each on 4 vCPUs (AMD EPYC).", "PBEsol+U search for the lowest filling of the orbitals (8 atoms, 16 k-points, spin-polarised, light settings): 4 s on 4 vCPUs (AMD EPYC).", "Together these used 23 vCPU-minutes."]}}